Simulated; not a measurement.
{"formula": "NiAsF", "space_group": "P2_1", "property": "piezoelectric response", "method": {"name": "r²SCAN, from the Berry phases and stresses of strained cells, the Born charges and the vibrations at Γ, at 0 K, with those charges from Berry phases, and with the electronic permittivity in PBEsol+U (U = 6.2 eV on Ni), in its magnetic order", "program": "our DFT code", "known_error": "In our tests of r²SCAN on three crystals like wurtzite, d₃₃ was 2 to 20% from the measured one, and a soft crystal's coefficients, or those whose electrons' and atoms' parts largely cancel, can be much further off; none of those tests was on a magnet."}, "notes": ["The coefficients are the independent ones of one domain, in Voigt's notation, with x along a and y in the plane of a and b. e is for a held strain, and d for a free crystal. Both change sign in the inverted crystal.", "The remaining notes are on the crystal's structure and ground state.", "r²SCAN can choose the wrong magnetic order, or give one to a crystal that really has none."], "caution": "Some of these results are doubtful; see the notes after them.", "values": {"largest_longitudinal_e_C_per_m2": 0.19, "largest_longitudinal_d_pC_per_N": 5.1, "largest_shear_d_pC_per_N": 7.9, "size_of_hydrostatic_d_pC_per_N": 0.0, "largest_longitudinal_g_mV_m_per_N": 10.7, "largest_thickness_coupling_k2_percent": 0.1, "largest_shear_thickness_coupling_k2_percent": 0.4, "largest_clamped_film_e31f_C_per_m2": 0.47, "largest_harvesting_figure_GPa": 0.47, "e_C_per_m2": {"e14": 0.02, "e16": -0.02, "e21": 0.28, "e22": -0.19, "e23": 0.02, "e25": -0.13, "e34": 0.0, "e36": 0.0}, "d_pC_per_N": {"d14": 0.2, "d16": -0.4, "d21": 4.2, "d22": -5.1, "d23": 1.0, "d25": -4.4, "d34": 0.1, "d36": 0.0}, "elastic_constants_GPa": {"C11": 152, "C12": 80.6, "C13": 64.4, "C22": 122, "C23": 79.1, "C33": 150, "C44": 62.5, "C55": 34.3, "C66": 52.7, "C15": -0.3, "C25": -3.8, "C35": -1.6, "C46": -3.9}}, "structure": {"cell": {"a": 3.45, "b": 4.258, "c": 5.874, "beta": 93.43}, "sites": [["Ni", "2a", 0.2276, 0, 0.2961], ["As", "2a", 0.298, 0.6989, 0.9624], ["F", "2a", 0.2489, 0.3189, 0.5391]], "relaxed_in": "r²SCAN", "starting_structure": "a calculated one from the Open Quantum Materials Database"}, "ground_state": {"method": "r²SCAN", "program": "our DFT code", "energy_above_hull_meV_per_atom": 349, "magnetic_order": "antiferromagnetic"}, "repeats": [{"of": "piezoelectricity", "report": ["Piezoelectricity: no result. By our estimate, VASP's Berry phases would need more time or memory for this cell and gap than we allow."]}], "notes_on_the_results": {"notes": ["Perturbation theory here doesn't take r²SCAN with spin, so the electronic permittivity, on which k² and g rest in part, is PBEsol+U's. HSE06 gave no electronic permittivity. The response to a field didn't converge with the k-points of our usual mesh, and no finer one was run. So PBEsol stood in for HSE06, with a U of 6.2 eV on Ni. In our tests PBEsol+U's value was 8 to 34% above HSE06's in seven magnets, and 81% in one with a narrow gap, so it doesn't compare well with another crystal's in HSE06.", "The longitudinal e is largest in size along b, at −0.19 C/m². Of that, −0.01 comes from the electrons with the atoms held, and −0.18 from the atoms' shifts, to which the vibration at 61 cm⁻¹ (57% As and 35% F, by kinetic energy) gives −0.54.", "A plate's most nearly longitudinal thickness vibration has a coupling k² of up to 0.1%, with the plate's normal along b. Along it, the static permittivity with the cell held is 53.8, and the stiffness against stretching is 122 GPa. A shear thickness vibration's k² is up to 0.4%, with the normal along (x, y, z) = (−0.55, 0.77, 0.32). Its motion is along (x, y, z) = (0.60, 0.70, −0.39), with an e of 0.19 C/m² in size and a stiffness at zero field of 25.2 GPa. The static permittivity along that normal is 45.7.", "In a film that its substrate holds in the plane, the transverse coefficient e₃₁,f, which is the charge on its faces for a stretch in the plane, is up to 0.47 C/m² in size, with the film's normal along b. With that normal, e₃₁,f is +0.47 C/m² for a stretch along (x, y, z) = (0.92, 0.00, −0.39), against +0.08 for one across that. Of the +0.47, +0.14 comes from the electrons with the atoms held, and +0.33 from the atoms' shifts, to which the vibration at 61 cm⁻¹ (57% As and 35% F, by kinetic energy) gives +0.44. The harvesting figure e₃₁,f²/ε is up to 0.47 GPa, with the normal along b, where the film's relative permittivity is 53.8.", "In size, the largest longitudinal d is 5.1 pC/N, along b. The largest voltage coefficient g of a plate with electrodes on its faces, which is d over the free crystal's permittivity, both along its normal, is 10.7 mV m/N, along b. The largest shear coefficient of any cut is 7.9 pC/N in size, with the field along (x, y, z) = (−0.52, 0.81, 0.27), and the shear in a plane that contains the field. The hydrostatic coefficient, which is the polarisation that an equal pressure on all sides gives, is 0.0 pC/N in size. For a field along the polar axis, in whichever sense gives the larger result, the least of the three principal strain coefficients is −5.1 pC/N.", "A run warned that its k-mesh is coarse for the Berry phase, since the states at two neighbouring points overlap by only 0.62. So e and the figures that follow from it may be off, by an amount that we haven't tested.", "For comparison, the crystal was relaxed again and calculated wholly in PBEsol, with a U of 6.2 eV on Ni. Its volume there is 2.8% larger. Its gap on the k-mesh is then 0.32 eV. That gives a largest longitudinal e of 0.69 C/m² and d of 8.6 pC/N. That relaxation, and any run in PBEsol with phonons or Berry phases, count in this record's times, but not in its values.", "The remaining notes are on the crystal's structure and ground state.", "The crystal's relaxation began in space group Pmn2_1 with 6 atoms in the primitive cell, and didn't keep that symmetry.", "Against the structure on which the magnetic orders were first compared, the lowest one's relaxation strains the crystal by up to 5.2% and shifts atoms by up to 0.16 Å.", "Without a U, the gap in r²SCAN of a compound with moments on an open d shell can be several times too narrow."]}, "run_times": {"this_property": ["Our DFT code, r²SCAN finite-difference Γ-point phonons with their ground state (12 atoms, 252 k-points, spin-polarised): 7.6 min on 16 vCPUs (Intel Xeon).", "Our DFT code, r²SCAN single point with Berry-phase polarisation, 28 runs (12 atoms, spin-polarised): from 25 s to 1.9 min (both of those: 324 k-points) on 16 vCPUs, summing to 32 min.", "Our DFT code, HSE06 single point (12 atoms, 48 k-points, spin-polarised): 38 s on 16 vCPUs (Intel Xeon).", "Our DFT code, HSE06 DFPT permittivity and Born charges with their ground state (12 atoms, 48 k-points, spin-polarised): 41 min on 32 vCPUs (Intel Xeon).", "Our DFT code, PBEsol+U single point, 7 runs (12 atoms, spin-polarised): from 5 s (36 k-points, light settings) to 28 s (224 k-points) on 4 vCPUs, summing to 83 s.", "Our DFT code, PBEsol+U single point, 2 runs (12 atoms, spin-polarised): 15 s (256 k-points) and 16 s (252 k-points) on 16 vCPUs (Intel Xeon).", "Our DFT code, PBEsol+U search for the lowest filling of the orbitals, 3 runs (12 atoms, spin-polarised, light settings): from 5 s to 19 s (both of those: 20 k-points) on 4 vCPUs (AMD EPYC), summing to 31 s.", "Our DFT code, PBEsol+U single point with band energies, 9 runs (12 atoms, spin-polarised): from 12 s (224 k-points, bands at 11 k-points) to 53 s (252 k-points, bands at 23 k-points) on 16 vCPUs, summing to 3.7 min.", "Our DFT code, PBEsol+U DFPT permittivity and Born charges with their ground state (12 atoms, 252 k-points, 800-point k-mesh for the density and further k-points of its own for the field's response, spin-polarised): 6.2 min on 32 vCPUs (Intel Xeon).", "Our DFT code, PBEsol+U relaxation (12 atoms, 120 k-points, spin-polarised, 9 steps): 28 s on 16 vCPUs (Intel Xeon).", "Our DFT code, PBEsol+U DFPT Γ-point phonons, permittivity and Born charges with their ground state (12 atoms, 224 k-points, 540-point k-mesh for the density and further k-points of its own for the field's response, spin-polarised): 7.6 min on 32 vCPUs (Intel Xeon).", "Our DFT code, PBEsol+U single point with Berry-phase polarisation, 9 runs (12 atoms, 539 k-points, spin-polarised): 26 to 58 s each on 16 vCPUs, summing to 5.7 min.", "Together these used 43 vCPU-hours."]}}